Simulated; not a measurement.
{"formula": "Ba5Au2Zn5", "space_group": "C2/m", "property": "Bader charges", "method": {"name": "r²SCAN, with Bader's analysis of the density", "program": "our DFT code", "known_error": "In our tests on over 100 crystals, our DFT code's and VASP's mean charges of an element differed by 0.01 e in the median, and by about 0.3 e at most, in perchlorates, where our DFT code's match a calculation with all the electrons."}, "notes": ["Sites are numbered by element in the order of the structure's list, and are given only where an element's atoms differ by 0.05 e or more.", "A Bader charge is not an oxidation state: in a salt it's usually smaller, and in an alloy it also counts how the atoms share the space.", "Our own script averages the atoms' charges, and gives any maximum of the density on a bond between two like atoms of a non-metal or metalloid to those atoms.", "Electrons between the atoms, as in an electride, count as an atom's unless the density has a maximum there.", "The values leave out spin–orbit coupling."], "structure": {"cell": {"a": 17.867, "b": 4.457, "c": 12.949, "beta": 131.34}, "sites": [["Ba", "2a", 0, 0, 0], ["Ba", "4i", 0.3138, 0, 0.4212], ["Ba", "4i", 0.3848, 0, 0.1936], ["Au", "4i", 0.3833, 0, 0.7385], ["Zn", "2c", 0, 0, 0.5], ["Zn", "4i", 0.0723, 0, 0.3175], ["Zn", "4i", 0.2905, 0, 0.8403]], "relaxed_in": "r²SCAN", "starting_structure": "a calculated one from the Alexandria database"}, "values": {"mean_charges_e": {"Ba": 1.14, "Au": -1.23, "Zn": -0.65}, "charges_of_unlike_sites_e": {"Ba1": 1.22, "Ba2": 1.14, "Ba3": 1.1, "Zn1": -0.93, "Zn2": -0.35, "Zn3": -0.81}, "mean_basin_volumes_Å3": {"Ba": 31.5, "Au": 32.9, "Zn": 32.8}}, "ground_state": {"method": "r²SCAN", "program": "our DFT code", "energy_above_hull_meV_per_atom": 66, "magnetic_order": "none"}, "run_times": {"this_property": ["Our DFT code, r²SCAN single point with Bader charges (12 atoms, 288 k-points): 21 s on 16 vCPUs (AMD EPYC)."]}}